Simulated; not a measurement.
{"formula": "Lu2O2(CO3)", "space_group": "Cmcm", "property": "relaxed structure and formation energy", "method": {"name": "r²SCAN", "program": "dft", "known_error": "On oxides and halides in our tests, it missed measured formation enthalpies by 0.07 eV per atom and volumes by 1% on average. Its competing phases and elements may have used any of our builds. Put on one zero, their energies agreed within 0.13 meV per atom in nine of ten, but about one magnetic run in fifty ended in another state."}, "notes": ["A learned potential took the relaxation's first steps, and DFT finished it. No distortion of lower symmetry was looked for, except any that an order of spins or orbitals brings, so the crystal may be unstable against one.", "The hull is built from a list of measured and predicted phases of these elements, in the same method. Most of those were relaxed by a learned potential and then loosely by DFT, which in a few left the potential's cell as it was.", "A label such as O1 counts that element's sites, in the structure's order.", "The formation energy is relative to hcp Lu (ferromagnetic in r²SCAN, unlike the real metal; the moments lower that metal by about 25 meV per Lu atom), graphite and O₂ molecules.", "The gap in r²SCAN is typically 20 to 30% too narrow, by our tests."], "structure": {"cell": {"a": 3.675, "b": 6.77, "c": 14.778}, "sites": [["Lu", "8f", 0, 0.1645, 0.0925], ["C", "4c", 0, 0.4317, 0.25], ["O", "4c", 0, 0.2451, 0.25], ["O", "8f", 0, 0.1619, 0.5578], ["O", "8f", 0, 0.4793, 0.673]], "relaxed_in": "r²SCAN", "before_relaxation": {"source": "a guess, made by putting other elements into another crystal's structure, and relaxing or resizing it with learned potentials", "space_group": "Cmcm", "cell": {"a": 3.691, "b": 6.686, "c": 14.807}, "sites": [["Lu", "8f", 0, 0.1652, 0.0926], ["C", "4c", 0, 0.4265, 0.25], ["O", "4c", 0, 0.2376, 0.25], ["O", "8f", 0, 0.1635, 0.558], ["O", "8f", 0, 0.4842, 0.6731]]}}, "values": {"formation_energy_eV_per_atom": -3.0, "energy_above_hull_meV_per_atom": 0, "cohesive_energy_eV_per_atom": 6.81, "band_gap_eV": 4.99, "gap_is_direct": false, "least_direct_gap_eV": 5.0, "density_g_per_cm3": 7.98, "volume_Å3_per_atom": 11.49, "magnetic_order": "none", "dimensions_of_bonding": 3, "is_polar": false, "nearest_neighbours_Å": {"C–O": 1.26, "Lu–O": 2.22}, "neighbours": {"Lu": "8 O (7 at 2.22 to 2.40 and 1 at 2.69 Å) [LuO₈ cube]", "C": "3 O (1 at 1.26 and 2 at 1.29 Å)", "O1": "1 C at 1.26 Å and 2 Lu at 2.39 Å", "O2": "4 Lu (1 at 2.22, 2 at 2.24 and 1 at 2.27 Å)", "O3": "1 C at 1.29 Å and 3 Lu (2 at 2.40 and 1 at 2.69 Å)"}, "shortest_distances_of_other_pairs_Å": {"Lu–C": 2.95, "Lu–Lu": 3.49}, "lowest_mixture_of_other_formulas": [{"formula": "Lu2(CO3)3", "space_group": "I2_13", "share_of_atoms": 0.583, "formation_energy_eV_per_atom": -2.376, "structure_is_by_analogy": true}, {"formula": "Lu2O3", "space_group": "Ia-3", "share_of_atoms": 0.417, "formation_energy_eV_per_atom": -3.86, "structure_is_from": "the Materials Project"}], "energy_above_that_mixture_meV_per_atom": -6}, "notes_on_the_results": {"notes": ["Through its 8 O, Lu shares edges with 9 Lu and 1 C, and corners with 1 Lu and 2 C. Through its 3 O, C shares edges with 2 Lu, and corners with 4 Lu.", "Another structure of this formula, one built by analogy with a form of Dy₂CO₅, in space group Ama2, lies 3 meV per atom above the crystal, which counts as a tie, and has nearly the same volume.", "The relaxed crystal is itself among the listed phases, one built by analogy with a form of Dy₂CO₅.", "No moments survive from a start with parallel spins.", "The band gap is indirect, from a point near k = (0.27, 1, 0) to a point near k = (0.32, 1, 0). At their nearest, the two edges' k-points lie 0.08 Å⁻¹ apart. The least direct gap lies at a point near k = (0.3, 1, 0). Here k is in the reciprocal axes of the conventional cell."]}, "run_times": {"relaxation_and_ground_state": ["The learned potential PET-MAD, first guess at the structure, which DFT may not use (16 atoms): 10 s on 4 vCPUs (AMD EPYC).", "r²SCAN single point, 2 runs (16 atoms): 13 s (48 k-points, spin-polarised) and 19 s (300 k-points) on 4 vCPUs (Intel Xeon).", "r²SCAN relaxation (16 atoms, 48 k-points, 6 steps): 12 s on 4 vCPUs (Intel Xeon).", "r²SCAN single point with band energies (16 atoms, 48 k-points, bands at 108 k-points): 11 s on 16 vCPUs (Intel Xeon).", "r²SCAN single point with band energies, 2 runs (16 atoms, 48 k-points): 17 s (bands at 10 k-points) and 18 s (bands at 14 k-points) on 4 vCPUs (Intel Xeon).", "Together these used 8.9 vCPU-minutes."]}}